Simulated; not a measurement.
{"step": "cyclo[CH(CH2CH3)CH2CH2CH2CH2]* → cyclo[C(CH2CH3)CH2CH2CH2CH2]* + H*", "face": "RuAl(110)", "about": "Part of a network of reactions for the thermal atomic layer deposition of RuAl on itself. The slab was cut from the crystal at rev-vdW-DF2's lattice (a = 2.993 Å), and is 6.3 Å thick, with its lowest 50% of atoms held and Al and Ru outermost. In rev-vdW-DF2 its surface energy is 42% above that of the lowest face that was tried, (100), at chemical potentials midway between those of the film's equilibria with its two neighbouring solids. In rev-vdW-DF2's tests of this slab with Cl, CO and an adatom, a finer k-mesh than the energies' moved an energy of adsorption by up to 0.007 eV (0.4%), a wider cell (where the site was the same) by 0.01 eV (0.6%), and more held layers by 0.05 eV (2.7%), where the percentages are of those energies' mean size. The clean slab has no moment in rev-vdW-DF2, but r²SCAN+rVV10 has a magnetic state that is 1 meV an atom lower, which isn't used.", "method": "Plane-wave PAW DFT in our DFT code. rev-vdW-DF2 made the structures and vibrations, from starts that learned potentials proposed, and r²SCAN+rVV10, optB88-vdW and RPBE are single points on those structures. optB88-vdW is close kin to rev-vdW-DF2, so their agreement shows little, and RPBE has no dispersion, so it binds large fragments too weakly. A star marks what is adsorbed. Each fragment is alone in its cell on a clean face, where a film that grows is crowded and rough. Energies are electronic, with no zero-point energy unless they say so. The slab is Al32Ru32, with its lowest 32 atoms held, in a cell of 1.01 nm² by 25 Å, with a dipole correction. Its k-mesh is 2×2 shifted for structures and 3×3 for energies, which are extrapolated from a Gaussian smearing of 0.2 eV. Each energy had a search for lower electronic states. rev-vdW-DF2's also tested for a magnet, and the other methods have spin only where it found one. Wavenumbers are with the slab held still, so by the reduced mass the stretch of a bond to one of its atoms is too low, by up to about half where that atom is much the lighter. Reactants and products are each at their lowest found, and apart, from runs that aren't among those timed here. Free molecules and solids were relaxed in rev-vdW-DF2 too, in cells and meshes of their own, and each method has one cutoff for them and the slab. Atoms count as bonded within 1.22 times the sum of their covalent radii plus 0.1 Å, and hollows of different stacking aren't told apart.", "search": "The learned potential PET-MAD began 18 scans and 40 guesses with the bonds half made, and refined the lowest, which it also tried at 24 other places. Another learned potential climbed from 32 copies of the lowest tops. DFT tried 3 of the lowest paths, and a lower one may exist. Moves between sites and conformers are taken to be faster than the step. One calculator jumped between all these structures, which is the likely cause of any warning on its trajectory's energy.", "known_errors": ["Against 15 barriers of small molecules on Ru, Rh, Ir and NiAl, derived from measurements (three are those of functionals that match molecular beams, one of them RPBE), the mean absolute error was 0.41 eV (46% of the mean size) in rev-vdW-DF2, 0.50 (55%) in r²SCAN+rVV10, 0.35 (39%) in optB88-vdW and 0.16 (18%) in RPBE. On average rev-vdW-DF2 put the 7 from the gas 0.56 eV (77%) too low, the 5 splittings on the surface 0.29 eV (31%) too low and the 3 recombinations 0.28 eV (22%) too high. In rev-vdW-DF2, 29 differences between them of over 0.2 eV (0.87 on average) were 58% off, and 86% had the right sign. So rev-vdW-DF2 missed our pass mark (0.2 eV and 25%, with differences under 50% off and 85% right in sign). RPBE met it. Trends between faces are barely tested. No measured case had a halogen, a precursor or a large ligand, or was on Mo or a silicide.", "A random 162 steps were searched again on PET-MAD alone, about three times as hard and from another seed. In rev-vdW-DF2 its top was over 0.1 eV lower (about 14% of a typical barrier) in 24, and that much higher in 11. Only 10 of the lower ones were converged saddles that lead to the products, and those were at most 0.5 eV lower.", "As a test of the program alone, VASP made r²SCAN+rVV10 single points on the same structures for 1099 steps of smaller fragments without spin. Its barriers differed from our DFT code's by a mean 0.004 eV (0.6% of their mean size), and by at most 0.03."], "outcome": "The top is a saddle that was converged on DFT's forces, with a negative curvature along its mode. DFT relaxations from its two sides gave the structures before and after it. Those could stop at 0.05 eV/Å, so either may be a shelf and no true minimum.", "top_above_the_reactants_eV": {"rev-vdW-DF2": 0.95, "r²SCAN+rVV10": 0.96, "optB88-vdW": 1.07, "RPBE": 1.24, "range": "0.29 eV, 27% of their mean size (0.12 eV without RPBE)"}, "top_above_the_free_molecule_eV": {"rev-vdW-DF2": -0.05, "r²SCAN+rVV10": -0.16, "optB88-vdW": -0.02, "RPBE": 1.49, "range": "1.65 eV, 384% of their mean size (0.14 eV without RPBE)", "signs": "differ, but only by RPBE's"}, "reaction_energy_eV": {"rev-vdW-DF2": 0.22, "r²SCAN+rVV10": 0.07, "optB88-vdW": 0.41, "RPBE": 0.48, "range": "0.41 eV, 139% of their mean size (0.34 eV without RPBE)", "signs": "agree"}, "rates": {"about": "By transition-state theory, at kT/h over the highest in free energy of the top and the two sides, with no tunnelling, diffusion or count of equivalent paths. Where two fragments meet, a constant is per site, and is to be multiplied by both coverages. The adsorbate's atoms vibrate harmonically on a rigid slab, with imaginary modes and those under 50 cm⁻¹ raised to that, which understates the entropy of what is loosely bound.", "°C": [200, 300, 400], "forward": {"rev-vdW-DF2_zero_point_change_to_the_top_eV": -0.15, "rev-vdW-DF2_prefactor_over_the_top_at_300_°C_per_s": "2.3e+12", "log10_rate_constant_per_s": {"rev-vdW-DF2": [3.7, 5.3, 6.4], "r²SCAN+rVV10": [3.6, 5.2, 6.3], "optB88-vdW": [2.5, 4.3, 5.6], "RPBE": [0.7, 2.8, 4.3], "range": [3.0, 2.5, 2.1], "range_without_RPBE": [1.2, 1.0, 0.8]}}, "backward": {"rev-vdW-DF2_zero_point_change_to_the_top_eV": 0.01, "rev-vdW-DF2_prefactor_over_the_top_at_300_°C_per_s": "1.1e+13", "log10_rate_constant_per_s": {"rev-vdW-DF2": [5.1, 6.5, 7.6], "r²SCAN+rVV10": [3.3, 5.1, 6.3], "optB88-vdW": [5.9, 7.2, 8.1], "RPBE": [4.8, 6.3, 7.4], "range": [2.6, 2.1, 1.8], "range_without_RPBE": [2.6, 2.1, 1.8]}}, "from_the_gas": {"about": "Of an ideal gas that is trapped at every collision, and then either leaves or takes this step, on 15 sites a nm².", "collisions_per_site_and_s_at_10_Pa": [8100.0, 7400.0, 6800.0], "log10_chance_per_collision": {"rev-vdW-DF2": [-2.9, -3.2, -3.4], "r²SCAN+rVV10": [-1.7, -2.2, -2.6], "optB88-vdW": [-3.2, -3.5, -3.6], "RPBE": [-19.3, -16.8, -14.9], "range": [17.6, 14.6, 12.3], "range_without_RPBE": [1.5, 1.3, 1.0]}}}, "in_rev-vdW-DF2": {"apart": {"cyclo[CH(CH2CH3)CH2CH2CH2CH2]*": "no bond to the slab", "cyclo[C(CH2CH3)CH2CH2CH2CH2]*": "H to 1 Ru (×2); C to 1 Ru (×2)", "H*": "H to 2 Ru"}, "along_the_path": {"before": {"eV_against_the_top_on_the_structures_mesh": -0.97, "parting_C8–H9_Å": 1.15, "bonded": "no bond to the slab"}, "top": {"eV_against_the_top_on_the_structures_mesh": 0.0, "parting_C8–H9_Å": 1.63, "bonded": "C to 1 Ru; H to 1 Ru"}, "after": {"eV_against_the_top_on_the_structures_mesh": -0.37, "parting_C8–H9_Å": 2.38, "bonded": "C to 1 Ru; H to 1 Al and 2 Ru; H to 1 Ru"}}, "at_the_top": {"bonds_to_the_slab_Å": {"C8–Ru(s)": [2.5], "H9–Ru(s)": [1.65]}, "own_bonds_Å": {"C1–C5": 1.52, "C5–C8": 1.54, "C8–C10": 1.54, "C10–C13": 1.52, "C13–C16": 1.54, "C8–C19": 1.54, "C16–C19": 1.55}, "bader_charge_e": -0.23, "bader_charges_e": {"C1": 0.01, "C5": 0.05, "C8": -0.11, "C10": 0.04, "C13": 0.03, "C16": 0.02, "C19": 0.02}, "work_function_eV": {"clean": 4.91, "with_it": 4.12}, "d_band_centre_of_the_bonded_atoms_when_clean_eV": -0.83, "largest_move_of_a_slab_atom_Å": 0.19, "wavenumbers_cm-1": "889i 45 61 70 135 144 171 180 202 231 277 340 415 434 456 550 607 706 736 768 815 878 897 920 933 985 1000 1011 1028 1073 1104 1117 1162 1167 1196 1227 1251 1256 1278 1290 1302 1329 1339 1363 1408 1412 1422 1425 1441 1885 2564 2611 2832 2869 2874 2880 2916 2928 2966 2971 2972 2994 3018", "structure_Å": "C1 0.00 0.00 3.11; H2 0.87 -0.63 3.36; H3 0.17 0.39 2.06; H4 0.03 0.91 3.73; C5 -1.33 -0.73 3.26; H6 -2.15 -0.09 2.88; H7 -1.51 -0.85 4.35; C8 -1.44 -2.14 2.65; H9 -0.67 -1.55 1.34; C10 -2.78 -2.77 3.10; H11 -2.89 -2.50 4.18; H12 -3.68 -2.38 2.60; C13 -2.60 -4.28 3.02; H14 -3.27 -4.83 3.70; H15 -2.87 -4.65 1.98; C16 -1.10 -4.52 3.29; H17 -0.67 -5.21 2.55; H18 -0.95 -4.99 4.27; C19 -0.42 -3.13 3.24; H20 -0.19 -2.80 4.27; H21 0.54 -3.16 2.70; Ru(s) -1.54 -2.30 0.15"}}, "notes": ["In RPBE the reactant lies above the free molecule at this structure, so that method's rates here mean little.", "No barrier was sought between the gas and its adsorbed state."], "run_times": ["a search for a fragment's poses with the learned potential PET-MAD (85 atoms): 572 s on 16 vCPUs (AMD EPYC).", "a search for a step's saddles with the learned potential PET-MAD (85 atoms): 490 s on 16 vCPUs (Intel Xeon).", "rev-vdW-DF2 search for a saddle and its ends in our DFT code, with the learned potential PET-MAD choosing the steps (85 atoms): 655 s on 16 vCPUs (Intel Xeon).", "rev-vdW-DF2 relaxation of a slab in our DFT code (64 atoms): 22 s on 16 vCPUs (AMD EPYC).", "rev-vdW-DF2 single point on a slab in our DFT code, with a search for lower electronic states, 3 runs (64 to 85 atoms): 15 to 615 s each on 16 vCPUs (AMD EPYC, Intel Xeon).", "r²SCAN+rVV10 single point on a slab in our DFT code, with a search for lower electronic states, 2 runs (64 to 85 atoms): 115 to 202 s each on 16 vCPUs (Intel Xeon).", "optB88-vdW single point on a slab in our DFT code, with a search for lower electronic states, 2 runs (64 to 85 atoms): 29 to 42 s each on 16 vCPUs (AMD EPYC).", "RPBE single point on a slab in our DFT code, with a search for lower electronic states, 2 runs (64 to 85 atoms): 24 to 62 s each on 16 vCPUs (AMD EPYC, Intel Xeon).", "searches for saddles and their ends with a learned potential, and not DFT (85 atoms): 17 s on one shared H100.", "rev-vdW-DF2 force constants of an adsorbate by finite differences in our DFT code, 4 runs (85 atoms): 404 to 1,209 s each on 16 vCPUs (Intel Xeon)."]}